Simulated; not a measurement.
{"formula": "Sr2Pt4AgSn3", "space_group": "P-4m2", "property": "optical response and colour of a metal", "method": {"name": "r²SCAN", "program": "dft", "known_error": "In our tests on 21 metals, its reflectance near 633 nm missed the measured one by 4 percentage points in the median, but by 19 to 28 in copper, TiN and AuAl₂, and in an earlier test by 38 in VN."}, "notes": ["The spectrum is that of independent particles, without local fields or spin–orbit coupling. The free electrons' damping isn't calculated, but taken as 0.1 eV. The transitions between bands are smeared by 0.1 eV, and their lifetimes, which would smooth peaks and dips, are left out.", "A reflectance is a flat surface's at normal incidence, and the colour is that of its mirror reflection in daylight. They and ε are means over polarisations. The film is free-standing and has that mean ε, and the sunlight is AM1.5G. The sphere is far smaller than the wavelength, and a value for a range is a mean over photon energy.", "The lowest plasmon is taken as the first energy at which ε₁ rises through zero with an ε₂ under 2, or under 5 if that zero is sharp. The strongest peak of energy loss can lie far higher. Over 8 eV ε₁ often grazes zero, so the plasmon can be many eV wide, and another zero could have counted. Its energy hasn't been tested against measurement."], "values": {"unscreened_plasma_energy_of_free_electrons_eV": 4.68, "least_unscreened_plasma_energy_over_polarisations_eV": 3.75, "polarisation_of_plasmon_and_onset": "across c", "lowest_plasmon_eV": 11.87, "interband_onset_eV": null, "reflectance_percent": {"450 nm": 46, "550 nm": 52, "633 nm": 56, "650 nm": 58}, "permittivity_at_633_nm": {"ε1": -5.2, "ε2": 9.7}, "interband_ε2": {"0.5 eV": 71, "0.75 eV": 40, "1 eV": 26, "1.25 eV": 19, "1.5 eV": 19, "2 eV": 9.7, "3 eV": 8.0, "5 eV": 5.3}, "plasmonic_quality_−ε1/ε2_at_633_nm": 0.53, "colour_CIELAB": {"L*": 78, "a*": 0, "b*": 6, "C*": 6}, "sunlight_absorbed_by_an_opaque_piece_percent": 37, "daylight_through_a_10_nm_film_percent": 39, "width_of_hyperbolic_range_eV": 0.0, "absorption_of_a_small_sphere_in_water_um2_per_um3": {"400 to 700 nm": 27, "700 to 1350 nm": 6.3}, "mean_interband_ε2_from_800_to_2500_nm": 31}, "structure": {"cell": {"a": 4.57, "c": 10.914}, "sites": [["Sr", "2g", 0, 0.5, 0.2522], ["Pt", "1a", 0, 0, 0], ["Pt", "1b", 0.5, 0.5, 0], ["Pt", "2g", 0, 0.5, 0.6358], ["Ag", "1c", 0.5, 0.5, 0.5], ["Sn", "1d", 0, 0, 0.5], ["Sn", "2g", 0, 0.5, 0.8749]], "relaxed_in": "r²SCAN", "starting_structure": "a calculated one from the Alexandria database"}, "ground_state": {"method": "r²SCAN", "program": "dft", "energy_above_hull_meV_per_atom": 41, "magnetic_order": "none"}, "notes_on_the_results": {"notes": ["The free electrons' plasma energy is 4.68 eV (5.1 across c and 3.7 along c). The plasmon is given for light polarised across c, where the crystal conducts best. That polarisation's ε₁ first rises through zero at 4.50 eV, but with an ε₂ of 4.6 that is too damped to count as a plasmon. With such a loss a zero counts only if its width is under a fifth of its energy, and this one's width is 3.35 eV. The lowest zero that is sharp, or has little loss, is the plasmon at 11.87 eV.", "For light polarised across c, the ε₂ of the transitions between bands is already over 1 at 0.3 eV, the lowest energy that is looked at, so no onset is given. A clear window, in which it stays under 1 just above the plasmon, is looked for only where the plasmon lies under 5 eV.", "At 633 nm, by axis, ε is −1.9 + 10i across c and −12 + 8.9i along c. Depending on the polarisation, it reflects 47% across c and 73% along c, a contrast of 27 points by the unrounded values.", "The absorption of a small sphere of it in water has no strong, clear peak between 0.5 and 5 eV, but rises to 58 μm² per μm³ by 5 eV. The sphere's plasmon needs ε₁ near −3.5 and a small ε₂.", "From 5.42 eV to 6.78 eV, ε₁ is negative for one polarisation and positive for another, and that is the widest of several such stretches. But to count as hyperbolic it has to be larger in size than ε₂ in both, and no such range is 0.05 eV wide. Within that stretch it comes nearest at 5.62 eV, where ε is 0.68 + 5.3i across c and −0.81 + 6.6i along c."]}, "run_times": {"this_property": ["r²SCAN single point with independent-particle optics (10 atoms, 256 k-points, 128-point k-mesh for the optics, 176 bands, k·p interpolation between the k-points): 2.6 min on 4 vCPUs (AMD EPYC)."]}}